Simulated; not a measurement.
{"formula": "LaNiIr", "space_group": "Imma", "property": "optical response and colour of a metal", "method": {"name": "r²SCAN", "program": "dft", "known_error": "In our tests on 21 metals, its reflectance near 633 nm missed the measured one by 4 percentage points in the median, but by 19 to 28 in copper, TiN and AuAl₂, and in an earlier test by 38 in VN."}, "notes": ["The spectrum is that of independent particles, without local fields or spin–orbit coupling. The free electrons' damping isn't calculated, but taken as 0.1 eV. The transitions between bands are smeared by 0.1 eV, and their lifetimes, which would smooth peaks and dips, are left out.", "A reflectance is a flat surface's at normal incidence, and the colour is that of its mirror reflection in daylight. They and ε are means over polarisations. The film is free-standing and has that mean ε, and the sunlight is AM1.5G. The sphere is far smaller than the wavelength, and a value for a range is a mean over photon energy. The dip is the lowest clear local minimum from 390 to 750 nm, and its place is only rough.", "r²SCAN misplaces the f levels of La, so the transitions from or to them are unreliable.", "The lowest plasmon is taken as the first energy at which ε₁ rises through zero with an ε₂ under 2, or under 5 if that zero is sharp. The strongest peak of energy loss can lie far higher. Over 8 eV ε₁ often grazes zero, so the plasmon can be many eV wide, and another zero could have counted. Its energy hasn't been tested against measurement."], "values": {"unscreened_plasma_energy_of_free_electrons_eV": 3.48, "least_unscreened_plasma_energy_over_polarisations_eV": 3.05, "polarisation_of_plasmon_and_onset": "along b", "lowest_plasmon_eV": 12.82, "interband_onset_eV": null, "reflectance_percent": {"450 nm": 50, "550 nm": 51, "633 nm": 60, "650 nm": 62}, "permittivity_at_633_nm": {"ε1": -5.6, "ε2": 20}, "dip_in_reflectance": {"wavelength_nm": 470, "reflectance_percent": 49}, "interband_ε2": {"0.5 eV": 47, "0.75 eV": 40, "1 eV": 43, "1.25 eV": 45, "1.5 eV": 46, "2 eV": 20, "3 eV": 19, "5 eV": 10}, "plasmonic_quality_−ε1/ε2_at_633_nm": 0.27, "colour_CIELAB": {"L*": 78, "a*": 5, "b*": 3, "C*": 6}, "sunlight_absorbed_by_an_opaque_piece_percent": 40, "daylight_through_a_10_nm_film_percent": 24, "width_of_hyperbolic_range_eV": 0.0, "absorption_of_a_small_sphere_in_water_um2_per_um3": {"400 to 700 nm": 13, "700 to 1350 nm": 3.2}, "mean_interband_ε2_from_800_to_2500_nm": 43}, "structure": {"cell": {"a": 5.185, "b": 5.49, "c": 7.42}, "sites": [["La", "4e", 0, 0.25, 0.6217], ["Ni", "4c", 0.25, 0.25, 0.25], ["Ir", "4a", 0, 0, 0]], "relaxed_in": "r²SCAN", "starting_structure": "a calculated one from the Alexandria database"}, "ground_state": {"method": "r²SCAN", "program": "dft", "energy_above_hull_meV_per_atom": 5, "magnetic_order": "none"}, "notes_on_the_results": {"notes": ["The free electrons' plasma energy is 3.48 eV (3.6 along a, 3.7 along b and 3.1 along c). The plasmon is given for light polarised along b, where the crystal conducts best. That polarisation's ε₁ first rises through zero at 0.58 eV, but with an ε₂ of 48 that is too damped to count as a plasmon. The lowest zero that is sharp, or has little loss, is the plasmon at 12.82 eV.", "For light polarised along b, the ε₂ of the transitions between bands is already over 1 at 0.3 eV, the lowest energy that is looked at, so no onset is given. A clear window, in which it stays under 1 just above the plasmon, is looked for only where the plasmon lies under 5 eV.", "At 633 nm, depending on the polarisation, it reflects 57% along a, 60% along b and 63% along c, a contrast of 6 points.", "The absorption of a small sphere of it in water has no strong, clear peak between 0.5 and 5 eV, but rises to 51 μm² per μm³ by 5 eV. The sphere's plasmon needs ε₁ near −3.5 and a small ε₂.", "From 3.27 eV to 3.77 eV, ε₁ is negative for one polarisation and positive for another, and that is the widest of several such stretches. But to count as hyperbolic it has to be larger in size than ε₂ in both, and no such range is 0.05 eV wide. Within that stretch it comes nearest at 3.41 eV, where ε is 1.8 + 20i along a, 0.54 + 17i along b and −1.5 + 18i along c."]}, "run_times": {"this_property": ["r²SCAN single point with independent-particle optics (6 atoms, 576 k-points, 76 empty bands, k·p interpolation between the k-points): 22 min on 4 vCPUs (AMD EPYC)."]}}